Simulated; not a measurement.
{"formula": "La3AgC", "space_group": "C2/m", "property": "plasma frequency and Fermi velocity", "method": {"name": "r²SCAN", "program": "The DFT code and BoltzTraP2 26.3.1", "known_error": "In our tests on 28 metals, its plasma frequencies missed the measured ones by 13% in the median and were mostly too high, most of all in the magnets Fe and FeSn, at 1.7 and 2.6 times the measured."}, "notes": ["BoltzTraP2 interpolated the bands from 1684 irreducible k-points. The sums over the Fermi surface are at 300 K, without spin–orbit coupling, averaged over magnetic domains. The plasma frequency is Drude's, unscreened. All electrons are taken to have one mean free path λ, which isn't calculated. Correlations that make electrons heavier are left out.", "These are the figures of the magnetic order that is given, and can change much with that order."], "caution": "The crystal's structure or ground state is in some doubt; see the notes after the results.", "structure": {"cell": {"a": 14.029, "b": 3.843, "c": 10.666, "beta": 105.73}, "sites": [["La", "4i", 0.1263, 0, 0.1949], ["La", "4i", 0.1674, 0, 0.6055], ["La", "4i", 0.3534, 0, 0.1036], ["Ag", "4i", 0.4645, 0, 0.6151], ["C", "4i", 0.2597, 0, 0.8515]], "relaxed_in": "r²SCAN", "starting_structure": "a calculated one from the Alexandria database"}, "values": {"plasma_frequency_eV": 1.69, "rms_fermi_velocity_1e5_m_per_s": 2.21, "resistivity_times_mean_free_path_1e-16_ohm_m2": 41.3, "lowest_plasma_frequency_eV": 1.53, "highest_plasma_frequency_eV": 1.77, "resistivity_times_mean_free_path_along_best_axis_1e-16_ohm_m2": 37.1, "resistivity_times_mean_free_path_along_worst_axis_1e-16_ohm_m2": 50.1}, "ground_state": {"method": "r²SCAN", "program": "dft", "energy_above_hull_meV_per_atom": null, "magnetic_order": "antiferromagnetic"}, "notes_on_the_results": {"notes": ["The plasma frequency is 1.77 eV along b, 1.75 along [10−1] and 1.53 at 16° from [101], with a root mean square of 1.69. On their own k-mesh, these sums have 0.62 states per eV and atom at the Fermi level.", "The resistivity times λ is 37.1 × 10⁻¹⁶ Ω m² along b, 38.9 at 5° from [10−1] and 50.1 at 21° from [101], with a harmonic mean of 41.3.", "The remaining notes are on the crystal's structure and ground state.", "Each spin is spread over several atoms or lies between them. The spin density's absolute value adds up to 0.89 μB per formula unit, and the moments within atomic spheres, without their signs, to 0.06. The state that counts as parallel spins has a net moment of 0.37 μB per formula unit, though part of that state's own spin density is opposed, so that its absolute value adds up to 0.76. DFT often gives a metal weak moments that the real one lacks, so this one's may not be real.", "In its magnetic order, a distortion strains the crystal by up to 0.2% and shifts atoms by up to 0.01 Å, which is averaged out in the structure that is given."]}, "run_times": {"this_property": ["r²SCAN single point with band energies, 10 runs (20 atoms, 240 k-points, spin-polarised): from 4.8 min (bands at 74 k-points) to 14 min (bands at 421 k-points) on 16 vCPUs (Intel Xeon), summing to 86 min.", "BoltzTraP2, band interpolation and Boltzmann transport, 4 runs (20 atoms, 24 bands): from 4 s (74 irreducible k-points) to 19 s (1,684 irreducible k-points) on 16 vCPUs, summing to 36 s.", "Together these used 23 vCPU-hours."]}}